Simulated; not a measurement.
{"formula": "LiBaP", "space_group": "P6_3/mmc", "property": "Seebeck coefficient against doping and temperature", "of": {"carriers": "holes"}, "method": {"name": "Boltzmann equation at a constant relaxation time, on r²SCAN's bands with spin–orbit coupling and without rVV10", "program": "The DFT code and BoltzTraP2 26.3.1", "known_error": "In our only tests with gaps over 1 eV in r²SCAN, on three oxides and TiCoSb, whose gaps reach 2.2 eV, it fell short of all 14 measured coefficients, typically by a third. Our checks add no k-points between the lines that a note describes, so a value can occasionally be off by several times what they show, above all where many bands cross near an edge, as in a supercell."}, "notes": ["Each mass is that of one parabolic band with as many holes and the same conductivity or Seebeck coefficient.", "The values without an axis are for grains of all orientations side by side.", "While one sign of carrier conducts, the coefficient depends on how the relaxation time changes with energy, and not on its length. The second set of values has scattering in proportion to the density of states, which in doped crystals missed measurements by more, nearly always falling short, and sometimes had the wrong sign.", "Doping only moves the Fermi level in the static crystal's bands, which is crude at 10²¹ per cm³. Phonon drag and polarons are left out, and whether the crystal can be so doped or so heated isn't calculated.", "The remaining notes are on the crystal's structure and ground state.", "The gap in r²SCAN+rVV10 is typically 20 to 30% too narrow, by our tests."], "structure": {"cell": {"a": 4.501, "c": 8.673}, "sites": [["Li", "2c", "1/3", "2/3", 0.25], ["Ba", "2a", 0, 0, 0], ["P", "2d", "1/3", "2/3", 0.75]], "relaxed_in": "r²SCAN+rVV10", "starting_structure": "a calculated one from the Materials Project"}, "values": {"net_doping_per_cm3": [1e+18, 1e+19, 1e+20, 1e+21], "seebeck_coefficient_microvolt_per_K": {"300 K": [460, 271, 125, 49], "600 K": [592, 396, 217, 100], "900 K": [674, 481, 292, 147]}, "seebeck_coefficient_with_scattering_by_density_of_states_microvolt_per_K": {"300 K": [362, 180, 59, -4], "600 K": [488, 294, 125, 12], "900 K": [562, 368, 182, 39]}, "seebeck_coefficient_by_axis_microvolt_per_K": {"a": {"300 K": [473, 282, 128, 49], "600 K": [597, 401, 220, 100], "900 K": [676, 483, 293, 146]}, "c": {"300 K": [439, 254, 120, 49], "600 K": [582, 387, 213, 100], "900 K": [671, 477, 290, 148]}}, "conductivity_over_relaxation_time_1e18_per_ohm_m_s": {"300 K": [0.047, 0.46, 4.0, 30], "600 K": [0.039, 0.39, 3.7, 28], "900 K": [0.032, 0.32, 3.1, 25]}, "conductivity_over_relaxation_time_by_axis_1e18_per_ohm_m_s": {"a": {"300 K": [0.043, 0.43, 4.0, 31], "600 K": [0.038, 0.38, 3.7, 29], "900 K": [0.032, 0.32, 3.1, 25]}, "c": {"300 K": [0.055, 0.51, 4.0, 30], "600 K": [0.04, 0.4, 3.6, 27], "900 K": [0.032, 0.32, 3.1, 24]}}, "undoped_seebeck_coefficient_microvolt_per_K": {"600 K": -265, "900 K": -218}, "undoped_seebeck_coefficient_with_scattering_by_density_of_states_microvolt_per_K": {"600 K": 171, "900 K": 7}, "undoped_seebeck_coefficient_by_axis_microvolt_per_K": {"a": {"600 K": -341, "900 K": -265}, "c": {"600 K": -83, "900 K": -102}}, "undoped_conductivity_over_relaxation_time_1e18_per_ohm_m_s": {"600 K": 2.1e-05, "900 K": 0.003}, "undoped_conductivity_over_relaxation_time_by_axis_1e18_per_ohm_m_s": {"a": {"600 K": 2.2e-05, "900 K": 0.0032}, "c": {"600 K": 1.8e-05, "900 K": 0.0026}}, "undoped_carriers_of_each_sign_per_cm3": {"600 K": 220000000000000.0, "900 K": 3.6e+16}, "fermi_level_below_the_valence_band_top_eV": {"300 K": [-0.06, 0.0, 0.09, 0.29], "600 K": [-0.21, -0.08, 0.05, 0.26], "900 K": [-0.38, -0.2, -0.02, 0.22]}, "conductivity_mass_in_electron_masses": {"300 K": [0.6, 0.62, 0.7, 0.93], "600 K": [0.72, 0.73, 0.77, 1.0], "900 K": [0.87, 0.88, 0.91, 1.1]}, "seebeck_mass_in_electron_masses": {"300 K": [0.77, 0.81, 1.0, 1.6], "600 K": [1.1, 1.1, 1.2, 1.8], "900 K": [1.4, 1.4, 1.5, 2.0]}, "highest_power_factor_over_relaxation_time_1e10_W_per_m_K2_s": {"300 K": 7.2, "600 K": 28, "900 K": 53}, "doping_at_that_power_factor_per_cm3": {"300 K": 1e+21, "600 K": 1e+21, "900 K": 1e+21}, "seebeck_coefficient_at_that_power_factor_microvolt_per_K": {"300 K": 49, "600 K": 100, "900 K": 147}, "with_a_coefficient_of_at_least_100_microvolt_per_K": {"highest_power_factor_over_relaxation_time_1e10_W_per_m_K2_s": {"300 K": 6.8}, "doping_at_that_power_factor_per_cm3": {"300 K": 2e+20}, "seebeck_coefficient_at_that_power_factor_microvolt_per_K": {"300 K": 102}}, "gap_of_these_bands_eV": 1.33}, "ground_state": {"method": "r²SCAN+rVV10", "program": "dft", "energy_above_hull_meV_per_atom": 0, "magnetic_order": "none"}, "notes_on_the_results": {"notes": ["The bands have a gap of 1.33 eV, against a gap of 1.35 eV without spin–orbit coupling.", "Within 0.3 eV of their top, the valence bands have maxima at Γ (one valley), at Γ (one valley, 0.03 eV lower), at Γ (one valley, 0.10 eV lower) and at M (3 valleys, 0.30 eV lower). Valleys with a barrier of under 15 meV between them count as one. Where two bands cross, the interpolation can make the crossing look like a valley.", "The sums count the calculated bands' states within 1.2 eV of the band edges, with BoltzTraP2's limit on the Fermi function's argument (fd._FD_XMAX) set to 60. For the second set, our script finds the mean squared velocity at each energy in bins of 0.005 meV, on up to eight randomly shifted k-meshes.", "BoltzTraP2 interpolated the bands from 308 k-points that symmetry leaves distinct, and misses further points near the edges by about 1 meV. The crystal's lattice planes lie up to 8.7 Å apart, so each k-point near a band edge was put on a line of 20 across the zone, at right angles to those planes. As a check, the sums were repeated with lines of half as many, and with a Fourier series that is smoother from one line to the next, each time with other random shifts. That changes the given tables of Seebeck coefficients and conductivities by 2% or less, with a coefficient's size taken as at least 86 μV/K and at most 500.", "The undoped values hang on the gap, and the coefficient above all on the assumption that electrons and holes have the same relaxation time. At 600 and 900 K the two sets disagree even in its sign, so the bands alone don't settle it. At 600 and 900 K they hold only for a perfect crystal, since a real one's defects can outnumber so few carriers. At 300 K so few carriers cross the gap that they aren't given.", "The highest power factor is sought among the dopings of 10¹⁷ to 10²¹ per cm³ that give the coefficient the carriers' own sign, and leave the Fermi level within 0.5 eV of the gap. At 300, 600 and 900 K it is still rising at one of those limits. At 300 K its coefficient is under 100 μV/K in size, so the carriers' own conduction of heat would leave a poor thermoelectric."]}, "run_times": {"this_property": ["r²SCAN single point, 2 runs (6 atoms): 4 s (75 k-points) and 6 s (320 k-points) on 4 vCPUs (AMD EPYC).", "r²SCAN single point with band energies, 2 runs (6 atoms, 75 k-points): 5 s (bands at 18 k-points) and 7 s (bands at 56 k-points) on 4 vCPUs (AMD EPYC).", "r²SCAN+SOC single point with band energies (6 atoms, 75 k-points, bands at 30 k-points): 11 s on 4 vCPUs (AMD EPYC).", "r²SCAN+SOC single point with band energies, 2 runs (6 atoms, 75 k-points): 3 s (bands at 37 k-points) and 10 s (bands at 62 k-points) on 16 vCPUs (AMD EPYC).", "r²SCAN+SOC single point with band energies (6 atoms, 75 k-points, bands at 213 k-points): 63 s on 4 vCPUs (Intel Xeon).", "BoltzTraP2, band interpolation and Boltzmann transport, 3 runs (6 atoms, 7 bands): from 15 s to 23 s (both of those: 308 irreducible k-points) on 4 vCPUs (AMD EPYC), summing to 60 s.", "BoltzTraP2, band interpolation and search for valleys (6 atoms, 7 bands, 101 irreducible k-points): 3 s on 4 vCPUs (Intel Xeon).", "Together these used 14 vCPU-minutes."]}}